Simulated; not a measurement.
{"series": "Capture at the (0/-1) level of W on a group-IV site, in several hosts", "what_changes": "the host", "about": "These values are gathered from the members' own records, and the series may have further members that aren't given here. A pair of members is compared in the methods that have both. The methods disagree on it if two put it in opposite orders, each by more than any stated margin, and it's otherwise too close to tell if one is within that margin. Signs are counted likewise. A percentage is null where the mean size is within the margin. Agreement between methods doesn't show that they're right.", "quantities": [{"quantity": "the level above the valence band, in eV", "methods_and_checks": ["DFT, in supercells of 120 to 224 sites, with the screened hybrid HSE06, r²SCAN with 1/ε∞ of exact exchange (DD-r²SCAN), the middle-range hybrid HISS and plain r²SCAN. Each has its own band edges and its own curves, along the line between the two charges' minima. A small v is a vacancy. HSE06's levels passed their lab check, missing 55 measured ones, mostly in Si, Ge and GaN, by 0.13 eV on average (10% of the gap), while HISS's and r²SCAN's failed it. HSE06's differences within a host missed by 0.14 eV, nearly their own mean size, its only three in oxides were about 0.4 eV too shallow, and no gate oxide or silicon nitride was checked."], "members": [{"member": "W_Ge in germanium", "note": "Its own record has further notes. It's outside the gap in r²SCAN.", "HSE06": 0.72, "DD-r²SCAN": 0.69, "HISS": 0.97, "r²SCAN": 0.54}, {"member": "W_Si in SiGe, ordered as zinc blende (the real alloy is random)", "note": "Its own record has further notes. It's outside the gap in r²SCAN. The search for starts, in HSE06 or r²SCAN, met a state well under its own lowest W_Si(-1), at this charge or another, in which the host had rearranged further or another defect had formed. That state wasn't taken as a start.", "HSE06": 1.06, "DD-r²SCAN": 1.07, "HISS": 1.34, "r²SCAN": 0.84}, {"member": "W_Si in silicon", "note": "It's outside the gap in r²SCAN.", "HSE06": 1.1, "DD-r²SCAN": 1.08, "HISS": 1.42, "r²SCAN": 0.81}, {"member": "W_C in diamond", "HSE06": 4.28, "DD-r²SCAN": 4.49, "HISS": 4.81, "r²SCAN": 3.74}], "agreement": {"margin": 0.03, "all methods": {"on_each_member's_sign": {"agree": 4, "disagree": 0}, "on_each_pair's_order": {"agree": 5, "disagree": 0, "too_close_to_tell": 1}}, "DD-r²SCAN against HSE06": {"on_each_member's_sign": {"agree": 4, "disagree": 0}, "on_each_pair's_order": {"agree": 5, "disagree": 0, "too_close_to_tell": 1}, "mean_difference": 0.0425, "mean_absolute_difference_as_percent_of_the_mean_size": 3.8, "mean_absolute_difference_in_changes_between_members_as_percent_of_their_mean_size": 7.0}, "HISS against HSE06": {"on_each_member's_sign": {"agree": 4, "disagree": 0}, "on_each_pair's_order": {"agree": 6, "disagree": 0}, "mean_difference": 0.345, "mean_absolute_difference_as_percent_of_the_mean_size": 19.3, "mean_absolute_difference_in_changes_between_members_as_percent_of_their_mean_size": 8.2}, "r²SCAN against HSE06": {"on_each_member's_sign": {"agree": 4, "disagree": 0}, "on_each_pair's_order": {"agree": 5, "disagree": 0, "too_close_to_tell": 1}, "mean_difference": -0.307, "mean_absolute_difference_as_percent_of_the_mean_size": 17.2, "mean_absolute_difference_in_changes_between_members_as_percent_of_their_mean_size": 10.7}}}, {"quantity": "the mean of the two charges' relaxation energies, in eV", "methods_and_checks": ["DFT, in supercells of 120 to 224 sites, with the screened hybrid HSE06, r²SCAN with 1/ε∞ of exact exchange (DD-r²SCAN), the middle-range hybrid HISS and plain r²SCAN. Each has its own band edges and its own curves, along the line between the two charges' minima. A small v is a vacancy. These missed their lab check: 20 in HSE06, mostly in GaN, were too large by 0.17 eV on average (53% of their mean), as an offset and not a factor, though changes within a host were good to 28%."], "members": [{"member": "W_Ge in germanium", "note": "Its own record has further notes."}, {"member": "W_Si in SiGe, ordered as zinc blende (the real alloy is random)", "note": "Its own record has further notes.", "r²SCAN": 0.04}, {"member": "W_Si in silicon", "r²SCAN": 0.04}, {"member": "W_C in diamond", "HSE06": 0.03, "DD-r²SCAN": 0.03, "HISS": 0.03, "r²SCAN": 0.03}]}, {"quantity": "the classical barrier to capturing an electron, in eV, where the level is in the gap and the curves give one under 2.5", "methods_and_checks": ["DFT, in supercells of 120 to 224 sites, with the screened hybrid HSE06, r²SCAN with 1/ε∞ of exact exchange (DD-r²SCAN), the middle-range hybrid HISS and plain r²SCAN. Each has its own band edges and its own curves, along the line between the two charges' minima. A small v is a vacancy. These missed their lab check: half of 16 in HSE06 were 0.12 to 2.3 eV where the measured activation energy is under 0.09, so a high one doesn't show that the real capture is slow."], "members": [{"member": "W_Ge in germanium", "note": "Its own record has further notes. HSE06's rests on an extended curve.", "HSE06": 0.0, "DD-r²SCAN": 0.01, "HISS": 0.01}, {"member": "W_Si in SiGe, ordered as zinc blende (the real alloy is random)", "note": "Its own record has further notes.", "HSE06": 0.0, "DD-r²SCAN": 0.0, "HISS": 0.01}, {"member": "W_Si in silicon", "HSE06": 0.0, "DD-r²SCAN": 0.0, "HISS": 0.01}, {"member": "W_C in diamond", "note": "HSE06's is over 2.5."}], "agreement": {"margin": 0.03, "all methods": {"on_each_member's_sign": {"agree": 0, "disagree": 0, "too_close_to_tell": 3}, "on_each_pair's_order": {"agree": 0, "disagree": 0, "too_close_to_tell": 3}}, "DD-r²SCAN against HSE06": {"on_each_member's_sign": {"agree": 0, "disagree": 0, "too_close_to_tell": 3}, "on_each_pair's_order": {"agree": 0, "disagree": 0, "too_close_to_tell": 3}, "mean_difference": 0.00333, "mean_absolute_difference_as_percent_of_the_mean_size": null, "mean_absolute_difference_in_changes_between_members_as_percent_of_their_mean_size": null}, "HISS against HSE06": {"on_each_member's_sign": {"agree": 0, "disagree": 0, "too_close_to_tell": 3}, "on_each_pair's_order": {"agree": 0, "disagree": 0, "too_close_to_tell": 3}, "mean_difference": 0.01, "mean_absolute_difference_as_percent_of_the_mean_size": null, "mean_absolute_difference_in_changes_between_members_as_percent_of_their_mean_size": null}}}]}